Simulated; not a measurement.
{"formula": "Al2VO5", "space_group": "Cmcm", "property": "infrared spectrum", "method": {"name": "r²SCAN+U (U = 1 eV on V), from the harmonic vibrations at Γ and the Born charges, with those charges from Berry phases, and with the electronic permittivity in HSE06", "program": "dft", "known_error": "In our tests of r²SCAN on 200 measured infrared and Raman lines of 41 crystals, half of the frequencies were within 1.6% and nine in ten within 7%, soft ones worst, but no intensity was compared with a measurement; none of those tests was on a magnet."}, "notes": ["In our tests HSE06's electronic permittivity was 5% below the measured one in MnO, and 7 to 25% below PBEsol+U's in four oxides.", "By symmetry, the optical modes are 8Ag + 5B1g + 3B2g + 8B3g, seen in Raman spectra alone; 7B1u + 7B2u + 4B3u, seen in infrared spectra alone; and 3Au, seen in neither.", "Only a few kinds of bond are examined in naming a mode's motion, so it may also stretch others.", "The magnetic order has less symmetry than the atoms, and the modes are averaged over its domains, so any splitting that it causes is left out.", "The lines are at their harmonic, transverse frequencies. Stability away from Γ wasn't calculated. Intensities are areas, averaged over directions and for a mole of the formula as it's written. A relative one has the largest as 100, and is null where symmetry forbids the line. Brackets give the direction of the field that is absorbed. Only the main shares of the kinetic energy are given.", "The remaining notes are on the crystal's structure and ground state.", "r²SCAN+U can choose the wrong magnetic order, or give one to a crystal that really has none.", "A U can give moments to a compound with one d electron that really has none, as it does the metal SrVO₃, and VO₂, whose ions really pair."], "caution": "The crystal's structure or ground state is in some doubt; see the notes after the results.", "structure": {"cell": {"a": 3.546, "b": 9.329, "c": 9.71}, "sites": [["Al", "8f", 0, 0.1411, 0.0552], ["V", "4c", 0, 0.8209, 0.25], ["O", "4c", 0, 0.2468, 0.25], ["O", "8f", 0, 0.0451, 0.6158], ["O", "8f", 0, 0.3122, 0.569]], "relaxed_in": "r²SCAN+U (U = 1 eV on V)", "starting_structure": "a calculated one from the Alexandria database"}, "values": {"infrared_active_lines": 18, "strongest_line_cm-1": 553, "its_intensity_km_per_mol": 2420, "total_intensity_km_per_mol": 8950, "highest_polar_longitudinal_frequency_cm-1": 944, "lines": [{"frequency_cm-1": 137, "symmetry": "B1u (∥ c)", "relative_intensity": 6, "raman_active": false, "kinetic_energy": "O 58%, Al 42%"}, {"frequency_cm-1": 140, "symmetry": "B1g", "relative_intensity": null, "raman_active": true, "kinetic_energy": "V 92%"}, {"frequency_cm-1": 142, "symmetry": "Au", "relative_intensity": null, "raman_active": false, "kinetic_energy": "O 58%, Al 42%"}, {"frequency_cm-1": 187, "symmetry": "B3u (∥ a)", "relative_intensity": 22, "raman_active": false, "kinetic_energy": "V 70%, Al 16%"}, {"frequency_cm-1": 189, "symmetry": "Ag", "relative_intensity": null, "raman_active": true, "kinetic_energy": "V 48%, O 42%"}, {"frequency_cm-1": 216, "symmetry": "B3g", "relative_intensity": null, "raman_active": true, "kinetic_energy": "Al 35%, V 33%, O 32%", "motion": "stretches Al–O"}, {"frequency_cm-1": 234, "symmetry": "B2u (∥ b)", "relative_intensity": 0, "raman_active": false, "kinetic_energy": "Al 50%, O 42%"}, {"frequency_cm-1": 240, "symmetry": "B2g", "relative_intensity": null, "raman_active": true, "kinetic_energy": "O 100%"}, {"frequency_cm-1": 259, "symmetry": "B1u (∥ c)", "relative_intensity": 49, "raman_active": false, "kinetic_energy": "O 65%, Al 25%", "motion": "stretches Al–O"}, {"frequency_cm-1": 260, "symmetry": "B1g", "relative_intensity": null, "raman_active": true, "kinetic_energy": "O 99%"}, {"frequency_cm-1": 285, "symmetry": "B3g", "relative_intensity": null, "raman_active": true, "kinetic_energy": "O 50%, Al 43%"}, {"frequency_cm-1": 296, "symmetry": "Ag", "relative_intensity": null, "raman_active": true, "kinetic_energy": "Al 78%"}, {"frequency_cm-1": 300, "symmetry": "B2u (∥ b)", "relative_intensity": 0, "raman_active": false, "kinetic_energy": "O 87%"}, {"frequency_cm-1": 337, "symmetry": "B2g", "relative_intensity": null, "raman_active": true, "kinetic_energy": "Al 83%, O 17%"}, {"frequency_cm-1": 350, "symmetry": "Au", "relative_intensity": null, "raman_active": false, "kinetic_energy": "O 72%, Al 28%"}, {"frequency_cm-1": 356, "symmetry": "B1g", "relative_intensity": null, "raman_active": true, "kinetic_energy": "Al 75%, O 20%"}, {"frequency_cm-1": 360, "symmetry": "B3u (∥ a)", "relative_intensity": 5, "raman_active": false, "kinetic_energy": "O 82%, Al 18%"}, {"frequency_cm-1": 361, "symmetry": "B1u (∥ c)", "relative_intensity": 0, "raman_active": false, "kinetic_energy": "O 61%, Al 20%, V 19%", "motion": "stretches Al–O"}, {"frequency_cm-1": 383, "symmetry": "Ag", "relative_intensity": null, "raman_active": true, "kinetic_energy": "O 76%, Al 19%"}, {"frequency_cm-1": 403, "symmetry": "B3g", "relative_intensity": null, "raman_active": true, "kinetic_energy": "O 84%"}, {"frequency_cm-1": 415, "symmetry": "Ag", "relative_intensity": null, "raman_active": true, "kinetic_energy": "O 95%", "motion": "stretches V–O"}, {"frequency_cm-1": 444, "symmetry": "B3g", "relative_intensity": null, "raman_active": true, "kinetic_energy": "O 42%, V 34%, Al 24%", "motion": "stretches Al–O"}, {"frequency_cm-1": 447, "symmetry": "B2u (∥ b)", "relative_intensity": 15, "raman_active": false, "kinetic_energy": "Al 59%, O 22%, V 20%", "motion": "stretches Al–O"}, {"frequency_cm-1": 463, "symmetry": "B2u (∥ b)", "relative_intensity": 17, "raman_active": false, "kinetic_energy": "O 74%, V 24%"}, {"frequency_cm-1": 465, "symmetry": "B1u (∥ c)", "relative_intensity": 3, "raman_active": false, "kinetic_energy": "Al 48%, O 32%, V 20%", "motion": "stretches Al–O"}, {"frequency_cm-1": 472, "symmetry": "B3g", "relative_intensity": null, "raman_active": true, "kinetic_energy": "O 85%"}, {"frequency_cm-1": 507, "symmetry": "B1u (∥ c)", "relative_intensity": 48, "raman_active": false, "kinetic_energy": "O 72%, Al 28%", "motion": "stretches Al–O"}, {"frequency_cm-1": 511, "symmetry": "Ag", "relative_intensity": null, "raman_active": true, "kinetic_energy": "O 73%, Al 23%"}, {"frequency_cm-1": 517, "symmetry": "B3g", "relative_intensity": null, "raman_active": true, "kinetic_energy": "Al 67%, O 32%"}, {"frequency_cm-1": 529, "symmetry": "B2u (∥ b)", "relative_intensity": 29, "raman_active": false, "kinetic_energy": "O 80%", "motion": "stretches V–O"}, {"frequency_cm-1": 542, "symmetry": "Ag", "relative_intensity": null, "raman_active": true, "kinetic_energy": "Al 55%, O 25%, V 20%"}, {"frequency_cm-1": 553, "symmetry": "B3u (∥ a)", "relative_intensity": 100, "raman_active": false, "kinetic_energy": "O 83%", "motion": "stretches V–O"}, {"frequency_cm-1": 555, "symmetry": "B1g", "relative_intensity": null, "raman_active": true, "kinetic_energy": "O 88%", "motion": "stretches V–O"}, {"frequency_cm-1": 568, "symmetry": "B1u (∥ c)", "relative_intensity": 0, "raman_active": false, "kinetic_energy": "O 83%"}, {"frequency_cm-1": 596, "symmetry": "B3g", "relative_intensity": null, "raman_active": true, "kinetic_energy": "O 88%"}, {"frequency_cm-1": 605, "symmetry": "Ag", "relative_intensity": null, "raman_active": true, "kinetic_energy": "O 84%", "motion": "stretches Al–O"}, {"frequency_cm-1": 673, "symmetry": "B2u (∥ b)", "relative_intensity": 11, "raman_active": false, "kinetic_energy": "O 71%, Al 28%", "motion": "stretches Al–O"}, {"frequency_cm-1": 724, "symmetry": "Au", "relative_intensity": null, "raman_active": false, "kinetic_energy": "O 70%, Al 30%", "motion": "stretches Al–O"}, {"frequency_cm-1": 732, "symmetry": "B1u (∥ c)", "relative_intensity": 22, "raman_active": false, "kinetic_energy": "O 86%", "motion": "stretches V–O and Al–O"}, {"frequency_cm-1": 750, "symmetry": "B3u (∥ a)", "relative_intensity": 17, "raman_active": false, "kinetic_energy": "O 77%, Al 23%", "motion": "stretches Al–O"}, {"frequency_cm-1": 804, "symmetry": "B2g", "relative_intensity": null, "raman_active": true, "kinetic_energy": "O 83%, Al 17%", "motion": "stretches Al–O"}, {"frequency_cm-1": 825, "symmetry": "B1g", "relative_intensity": null, "raman_active": true, "kinetic_energy": "O 87%", "motion": "stretches Al–O"}, {"frequency_cm-1": 826, "symmetry": "B2u (∥ b)", "relative_intensity": 25, "raman_active": false, "kinetic_energy": "O 81%", "motion": "stretches Al–O and V–O"}, {"frequency_cm-1": 890, "symmetry": "Ag", "relative_intensity": null, "raman_active": true, "kinetic_energy": "O 93%", "motion": "stretches V–O and Al–O"}, {"frequency_cm-1": 911, "symmetry": "B3g", "relative_intensity": null, "raman_active": true, "kinetic_energy": "O 86%", "motion": "stretches V–O"}]}, "ground_state": {"method": "r²SCAN+U", "program": "dft", "energy_above_hull_meV_per_atom": 41, "magnetic_order": "ferromagnetic", "kind_of_order_is_decided_in_this_method": false}, "notes_on_the_results": {"notes": ["The Born charges, as means over directions and each element's atoms, are 3.17 for Al, 4.73 for V and −2.21 for O. A line's dipole needn't follow from the mean Born charges, since their principal values run from 3.52 to 6.09 for V and from −4.71 to −1.17 for O.", "The remaining notes are on the crystal's structure and ground state.", "The magnetic order is undecided, since the lowest states are too close to rank with confidence.", "The gap depends on the order: in r²SCAN+U and on the same k-points, another state, with opposed spins and no net moment, has a gap that is 0.11 eV wider."]}, "run_times": {"this_property": ["r²SCAN+U finite-difference Γ-point phonons with their ground state (16 atoms, 240 k-points, spin-polarised): 16 min on 16 vCPUs (AMD EPYC).", "r²SCAN+U single point with Berry-phase polarisation, 25 runs (16 atoms, 484 k-points, spin-polarised): 72 s to 3.3 min each on 16 vCPUs (AMD EPYC), summing to 61 min.", "HSE06 single point (16 atoms, 48 k-points, spin-polarised): 2.4 min on 16 vCPUs (AMD EPYC).", "HSE06 DFPT permittivity and Born charges with their ground state (16 atoms, 48 k-points, spin-polarised): 24 min on 32 vCPUs (AMD EPYC).", "Together these used 34 vCPU-hours."]}}